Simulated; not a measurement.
{"formula": "AgTeOF3", "space_group": "P4_2/n", "property": "band gap under pressure", "method": {"name": "r²SCAN, from cells of slightly less and more volume with the shape and atoms relaxed, at 0 K", "program": "dft", "known_error": "In our tests of r²SCAN on nine mostly stiff crystals without moments, the gap's dE/d ln V was on average 1.0 eV from the measured one and its dE/dP 7 meV per GPa, though a soft crystal's error per GPa can be many times that."}, "notes": ["The slopes leave out spin–orbit coupling, which can change them.", "The remaining notes are on the crystal's structure and ground state.", "r²SCAN puts Cu's and Ag's filled d levels too high, so such a compound's gap is typically 1 to 2 eV too narrow, and can close."], "caution": "Some of these results are doubtful; see the notes after them.", "structure": {"origin_choice": 2, "cell": {"a": 9.898, "c": 7.254}, "sites": [["Ag", "2a", 0.25, 0.25, 0.25], ["Ag", "2b", 0.25, 0.25, 0.75], ["Ag", "4c", 0, 0, 0], ["Te", "8g", 0.0942, 0.6224, 0.0432], ["O", "8g", 0.0043, 0.0319, 0.6649], ["F", "8g", 0.0103, 0.2345, 0.3761], ["F", "8g", 0.0779, 0.2516, 0.9795], ["F", "8g", 0.1105, 0.6892, 0.3061]], "relaxed_in": "r²SCAN", "starting_structure": "a guess, made by putting other elements into another crystal's structure, and relaxing or resizing it with learned potentials"}, "values": {"gap_slope_with_pressure_meV_per_GPa": null, "gap_slope_with_log_volume_eV": null, "least_direct_gap_slope_with_log_volume_eV": -0.19, "hydrostatic_bulk_modulus_GPa": 39.8}, "ground_state": {"method": "r²SCAN", "program": "dft", "energy_above_hull_meV_per_atom": 0, "band_gap_eV": 3.33, "band_gap_with_spin_orbit_eV": 3.25, "magnetic_order": "none"}, "notes_on_the_results": {"notes": ["With 2% less and more volume (steps of 0.02 in ln V), and the shape and atoms relaxed, the pressure changes by +0.86 and −0.73 GPa, which is a bulk modulus of 39.8 GPa. Each 1% of volume changes a by 0.46% and c by 0.07%.", "The r²SCAN gap changes by +2 meV when squeezed and by −40 meV when stretched. Those make no single slope, as the bottom of the conduction bands moves to another k-point when stretched. The squeezed side alone gives a dE/d ln V of −0.11 eV and the stretched side −2.01, and neither counts as a result.", "The least direct gap changes by +2 meV when squeezed and by −5 meV when stretched, so its dE/d ln V is −0.19 eV and its dE/dP is 4.7 meV per GPa. The two sides differ, so that slope is rough.", "A slope of under 1 eV in the volume is within the method's error, so even its sign is unsure."]}, "run_times": {"this_property": ["r²SCAN relaxation in a fixed cell, 7 runs (48 atoms, 54 k-points): from 25 s (1 step) to 79 s (6 steps) on 16 vCPUs (Intel Xeon), summing to 6.0 min.", "r²SCAN single point with band energies, 3 runs (48 atoms, 16 k-points): from 20 s (bands at 33 k-points) to 28 s (bands at 16 k-points) on 16 vCPUs, summing to 70 s.", "Together these used 1.9 vCPU-hours."]}}